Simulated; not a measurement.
{"formula": "Cd2P6O17", "space_group": "P2_1/c", "property": "electric field gradients and quadrupole couplings", "method": {"name": "r²SCAN", "program": "dft", "known_error": "In our tests on 74 crystals, 83 quadrupole couplings of various elements lay typically 10% from the measured ones, and within 25% four times in five, though small ones can be far off."}, "notes": ["The gradients are for atoms at rest. Vzz is the tensor's principal value of largest size. A coupling is the size of eQVzz/h, for the isotope's tabulated quadrupole moment Q (Stone, IAEA, INDC(NDS)-0833, 2021). A site's number counts its element's sites in the structure's order.", "The remaining notes are on the crystal's structure and ground state.", "The gap in r²SCAN is typically 20 to 30% too narrow, by our tests."], "structure": {"cell": {"a": 5.518, "b": 18.145, "c": 7.64, "beta": 111.66}, "sites": [["Cd", "4e", 0.4042, 0.0722, 0.6421], ["P", "4e", 0.0064, 0.0299, 0.1948], ["P", "4e", 0.2123, 0.6773, 0.0269], ["P", "4e", 0.2354, 0.6689, 0.4216], ["O", "2a", 0, 0, 0], ["O", "4e", 0.0115, 0.1178, 0.1578], ["O", "4e", 0.0136, 0.1275, 0.5345], ["O", "4e", 0.1019, 0.7402, 0.4605], ["O", "4e", 0.2392, 0.5117, 0.279], ["O", "4e", 0.2654, 0.0113, 0.3423], ["O", "4e", 0.3228, 0.6875, 0.2538], ["O", "4e", 0.442, 0.6651, 0.9751], ["O", "4e", 0.4503, 0.6396, 0.5841]], "relaxed_in": "r²SCAN", "starting_structure": "a measured one from the Crystallography Open Database"}, "values": {"sites": {"Cd": {"Vzz_1e21_V_per_m2": -6.4, "asymmetry": 0.53}, "P1": {"Vzz_1e21_V_per_m2": -8.13, "asymmetry": 0.6}, "P2": {"Vzz_1e21_V_per_m2": -9.06, "asymmetry": 0.46}, "P3": {"Vzz_1e21_V_per_m2": -5.81, "asymmetry": 0.34}, "O1": {"Vzz_1e21_V_per_m2": 16.0, "asymmetry": 0.11, "Vzz_axis": "towards a neighbouring P", "isotope": "17O", "quadrupole_coupling_size_MHz": 9.92, "highest_NQR_line_MHz": 2.97}, "O2": {"Vzz_1e21_V_per_m2": 13.1, "asymmetry": 0.49, "Vzz_axis": "at 26° to its shortest bond (to P)", "isotope": "17O", "quadrupole_coupling_size_MHz": 8.12, "highest_NQR_line_MHz": 2.33}, "O3": {"Vzz_1e21_V_per_m2": 9.58, "asymmetry": 0.1, "Vzz_axis": "towards a neighbouring P", "isotope": "17O", "quadrupole_coupling_size_MHz": 5.93, "highest_NQR_line_MHz": 1.78}, "O4": {"Vzz_1e21_V_per_m2": 13.6, "asymmetry": 0.38, "Vzz_axis": "at 22° to its shortest bond (to P)", "isotope": "17O", "quadrupole_coupling_size_MHz": 8.41, "highest_NQR_line_MHz": 2.46}, "O5": {"Vzz_1e21_V_per_m2": 9.24, "asymmetry": 0.23, "Vzz_axis": "towards a neighbouring P", "isotope": "17O", "quadrupole_coupling_size_MHz": 5.72, "highest_NQR_line_MHz": 1.7}, "O6": {"Vzz_1e21_V_per_m2": 8.75, "asymmetry": 0.6, "Vzz_axis": "towards a neighbouring P", "isotope": "17O", "quadrupole_coupling_size_MHz": 5.42, "highest_NQR_line_MHz": 1.53}, "O7": {"Vzz_1e21_V_per_m2": 14.3, "asymmetry": 0.26, "Vzz_axis": "along c", "isotope": "17O", "quadrupole_coupling_size_MHz": 8.87, "highest_NQR_line_MHz": 2.63}, "O8": {"Vzz_1e21_V_per_m2": 8.66, "asymmetry": 0.23, "Vzz_axis": "towards a neighbouring P", "isotope": "17O", "quadrupole_coupling_size_MHz": 5.36, "highest_NQR_line_MHz": 1.59}, "O9": {"Vzz_1e21_V_per_m2": 8.88, "asymmetry": 0.2, "Vzz_axis": "towards a neighbouring P", "isotope": "17O", "quadrupole_coupling_size_MHz": 5.5, "highest_NQR_line_MHz": 1.64}}}, "ground_state": {"method": "r²SCAN", "program": "dft", "energy_above_hull_meV_per_atom": 2, "magnetic_order": "none"}, "notes_on_the_results": {"notes": ["By Löwdin's projections, O1's p orbital along the axis of Vzz holds 1.49 electrons, and the two across it 1.85 each on average; O4's p orbital along the axis of Vzz holds 1.47 electrons, and the two across it 1.80 each on average; O7's p orbital along the axis of Vzz holds 1.48 electrons, and the two across it 1.81 each on average. These counts move charge from anions to cations, so they compare only between sites with like neighbours, and to about 0.03 electron. In our tests such counts followed large changes of a gradient, but not always those of about 10%."]}, "run_times": {"this_property": ["r²SCAN single point with electric field gradients (50 atoms, 60 k-points): 24 s on 16 vCPUs (AMD EPYC).", "r²SCAN single point (50 atoms, 60 k-points): 41 s on 16 vCPUs (AMD EPYC).", "Together these used 17 vCPU-minutes."]}}